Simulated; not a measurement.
{"formula": "SrNi2RhGa4", "space_group": "R-3m", "property": "plasma frequency and Fermi velocity", "method": {"name": "r²SCAN", "program": "The DFT code and BoltzTraP2 26.3.1", "known_error": "In our tests on 28 metals, its plasma frequencies missed the measured ones by 13% in the median and were mostly too high, most of all in the magnets Fe and FeSn, at 1.7 and 2.6 times the measured."}, "notes": ["BoltzTraP2 interpolated the bands from 198 irreducible k-points. The sums over the Fermi surface are at 300 K, without spin–orbit coupling. The plasma frequency is Drude's, unscreened. All electrons are taken to have one mean free path λ, which isn't calculated. Correlations that make electrons heavier are left out."], "values": {"plasma_frequency_eV": 4.33, "rms_fermi_velocity_1e5_m_per_s": 5.45, "resistivity_times_mean_free_path_1e-16_ohm_m2": 15.2, "lowest_plasma_frequency_eV": 2.08, "highest_plasma_frequency_eV": 5.1, "resistivity_times_mean_free_path_along_best_axis_1e-16_ohm_m2": 11.4, "resistivity_times_mean_free_path_along_worst_axis_1e-16_ohm_m2": 45.5}, "structure": {"cell": {"a": 4.086, "c": 28.432}, "sites": [["Sr", "3a", 0, 0, 0], ["Ni", "6c", 0, 0, 0.2236], ["Rh", "3b", 0, 0, 0.5], ["Ga", "6c", 0, 0, 0.1315], ["Ga", "6c", 0, 0, 0.4095]], "relaxed_in": "r²SCAN", "starting_structure": "a calculated one from the Alexandria database"}, "ground_state": {"method": "r²SCAN", "program": "dft", "energy_above_hull_meV_per_atom": 77, "magnetic_order": "none"}, "notes_on_the_results": {"notes": ["The plasma frequency is 5.10 eV in the ab plane and 2.08 along c, with a root mean square of 4.33. On their own k-mesh, these sums have 0.41 states per eV and atom at the Fermi level.", "The resistivity times λ is 11.4 × 10⁻¹⁶ Ω m² in the ab plane and 45.5 along c, with a harmonic mean of 15.2."]}, "run_times": {"this_property": ["r²SCAN single point with band energies (8 atoms, 392 k-points, bands at 72 k-points): 17 s on 4 vCPUs (AMD EPYC).", "r²SCAN single point with band energies, 2 runs (8 atoms, 392 k-points): 11 s (bands at 198 k-points) and 14 s (bands at 320 k-points) on 16 vCPUs (AMD EPYC).", "BoltzTraP2, band interpolation and Boltzmann transport, 2 runs (8 atoms, 5 bands): 4 s (72 irreducible k-points) and 4 s (198 irreducible k-points) on 4 vCPUs (AMD EPYC).", "Together these used 8.3 vCPU-minutes."]}}